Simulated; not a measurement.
{"formula": "Ti3O5(SeO3)", "space_group": "P1", "property": "Seebeck coefficient against doping and temperature", "of": {"carriers": "electrons"}, "method": {"name": "Boltzmann equation at a constant relaxation time, on r²SCAN's bands with spin–orbit coupling", "program": "The DFT code and BoltzTraP2 26.3.1", "known_error": "In our only tests with gaps over 1 eV in r²SCAN, on three oxides and TiCoSb, whose gaps reach 2.2 eV, it fell short of all 14 measured coefficients, typically by a third."}, "notes": ["BoltzTraP2 interpolated the bands from 274 k-points that symmetry leaves distinct, and misses further points near the edges by about 1 meV.", "Each mass is that of one parabolic band with as many electrons and the same conductivity or Seebeck coefficient.", "The values without an axis are for grains of all orientations side by side. In so low a symmetry the axes are the conductivity's principal ones, which are found anew at each doping and temperature.", "While one sign of carrier conducts, the coefficient depends on how the relaxation time changes with energy, and not on its length. The second set of values has scattering in proportion to the density of states, which in doped crystals missed measurements by more, nearly always falling short, and sometimes had the wrong sign.", "The highest power factor is sought among the dopings of 10¹⁷ to 10²¹ per cm³ that give the coefficient the carriers' own sign, and leave the Fermi level within 0.5 eV of the gap.", "Doping only moves the Fermi level in the static crystal's bands, which is crude at 10²¹ per cm³. Phonon drag and polarons are left out, and whether the crystal can be so doped or so heated isn't calculated.", "The remaining notes are on the crystal's structure and ground state.", "The gap in r²SCAN is typically 20 to 30% too narrow, by our tests."], "values": {"net_doping_per_cm3": [1e+18, 1e+19, 1e+20, 1e+21], "seebeck_coefficient_microvolt_per_K": {"300 K": [-599, -402, -214, -84], "600 K": [-709, -511, -316, -141], "900 K": [-768, -569, -372, -183]}, "seebeck_coefficient_with_scattering_by_density_of_states_microvolt_per_K": {"300 K": [-532, -335, -148, -8], "600 K": [-628, -430, -234, -58], "900 K": [-691, -493, -295, -107]}, "seebeck_coefficient_by_axis_microvolt_per_K": {"best conducting": {"300 K": [-598, -401, -213, -88], "600 K": [-709, -511, -317, -148], "900 K": [-772, -574, -377, -189]}, "second": {"300 K": [-615, -418, -231, -92], "600 K": [-721, -523, -326, -136], "900 K": [-763, -565, -367, -172]}, "third": {"300 K": [-578, -381, -189, -45], "600 K": [-681, -483, -288, -125], "900 K": [-762, -564, -368, -191]}}, "conductivity_over_relaxation_time_1e18_per_ohm_m_s": {"300 K": [0.013, 0.13, 1.2, 9.3], "600 K": [0.0089, 0.089, 0.86, 6.8], "900 K": [0.0059, 0.058, 0.57, 4.9]}, "conductivity_over_relaxation_time_by_axis_1e18_per_ohm_m_s": {"best conducting": {"300 K": [0.019, 0.19, 1.9, 14], "600 K": [0.013, 0.13, 1.3, 11], "900 K": [0.0089, 0.089, 0.88, 7.6]}, "second": {"300 K": [0.011, 0.11, 1.1, 10], "600 K": [0.0092, 0.092, 0.9, 7.4], "900 K": [0.0062, 0.062, 0.61, 5.1]}, "third": {"300 K": [0.0072, 0.072, 0.67, 3.4], "600 K": [0.004, 0.04, 0.38, 2.5], "900 K": [0.0024, 0.024, 0.24, 1.9]}}, "fermi_level_above_the_conduction_band_bottom_eV": {"300 K": [-0.11, -0.06, 0.01, 0.12], "600 K": [-0.3, -0.18, -0.06, 0.08], "900 K": [-0.52, -0.35, -0.17, 0.03]}, "conductivity_mass_in_electron_masses": {"300 K": [2.2, 2.2, 2.3, 3.0], "600 K": [3.2, 3.2, 3.3, 4.1], "900 K": [4.8, 4.8, 4.9, 5.8]}, "seebeck_mass_in_electron_masses": {"300 K": [2.3, 2.3, 2.3, 2.9], "600 K": [2.7, 2.7, 2.7, 2.8], "900 K": [2.8, 2.8, 2.8, 2.8]}, "highest_power_factor_over_relaxation_time_1e10_W_per_m_K2_s": {"300 K": 7.0, "600 K": 14, "900 K": 16}, "doping_at_that_power_factor_per_cm3": {"300 K": 6e+20, "600 K": 7e+20, "900 K": 1e+21}, "seebeck_coefficient_at_that_power_factor_microvolt_per_K": {"300 K": -109, "600 K": -170, "900 K": -186}, "gap_of_these_bands_eV": 2.85}, "structure": {"cell": {"a": 5.055, "b": 5.346, "c": 6.257, "alpha": 87.01, "beta": 80.25, "gamma": 69.23}, "sites": [["Ti", "1a", 0, 0, 0], ["Ti", "1a", 0.2084, 0.9429, 0.5255], ["Ti", "1a", 0.452, 0.3411, 0.7239], ["Se", "1a", 0.8209, 0.532, 0.2254], ["O", "1a", 0.0969, 0.9115, 0.2733], ["O", "1a", 0.2359, 0.7142, 0.7924], ["O", "1a", 0.2536, 0.195, 0.9214], ["O", "1a", 0.3489, 0.2095, 0.4984], ["O", "1a", 0.5695, 0.6207, 0.4602], ["O", "1a", 0.687, 0.3396, 0.0953], ["O", "1a", 0.7236, 0.8082, 0.0728], ["O", "1a", 0.8413, 0.1276, 0.7046]], "relaxed_in": "r²SCAN", "starting_structure": "a calculated one from the Alexandria database"}, "ground_state": {"method": "r²SCAN", "program": "dft", "energy_above_hull_meV_per_atom": 102, "magnetic_order": "none"}, "notes_on_the_results": {"notes": ["The bands have a gap of 2.85 eV, against a gap of 2.86 eV without spin–orbit coupling.", "Within 0.3 eV of their bottom, the conduction bands have minima at the zone-boundary point k = (0.5, 0.5, 0) (one valley), at Γ (one valley, in one spin–orbit branch, 0.12 eV higher) and at the zone-boundary point k = (0, 0.5, −0.5) (one valley, 0.28 eV higher). Here k is in the reciprocal axes of the conventional cell. Valleys with a barrier of under 15 meV between them count as one. Where the coupling parts the spins, a valley that is named for a point may lie beside it."]}, "run_times": {"this_property": ["r²SCAN+SOC single point with band energies, 2 runs (12 atoms, 60 k-points): 36 s (bands at 127 k-points) and 44 s (bands at 187 k-points) on 16 vCPUs (Intel Xeon).", "BoltzTraP2, band interpolation and Boltzmann transport (12 atoms, 22 bands, 274 irreducible k-points): 7 s on 4 vCPUs (AMD EPYC).", "BoltzTraP2, band interpolation and search for valleys (12 atoms, 22 bands, 274 irreducible k-points): 3 s on 4 vCPUs (AMD EPYC).", "Together these used 22 vCPU-minutes."]}}